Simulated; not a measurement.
{"formula": "Zn2GaPN4", "space_group": "I-4", "property": "point defect", "of": {"defect": "Ga vacancy"}, "method": {"name": "r²SCAN supercell at one k-point, searched from several starting structures in PBEsol, corrected for its size, and set against HSE06's band edges", "program": "VASP 6.6.1, with our DFT code for the band edges and the permittivity, and pydefect 0.10.1 for the correction", "known_error": "This sort of defect wasn't checked systematically, but donors' levels deeper than 0.1 eV were 0.4 eV from measured ones on average, and anion vacancies' 0.6 eV, and localised holes were up to 0.8 eV too deep; formation energies were 0.5 eV off for Schottky and Frenkel pairs, nearly all in halides, and a like calculation of neutral oxygen vacancies was 0.8 eV off."}, "notes": ["Charges from +3 to −3 were calculated, in a supercell of 80 atoms whose images lie 9.6 Å apart. There, at one mean-value k-point, away from Γ, VASP relaxed 42 defect structures with PBEsol, and then, with r²SCAN, the best at each charge that the defect held. A relaxation stops, often at its first step in the second functional, once it is predicted to gain under 4 meV more in the first or 8 meV in the second, and that gain is counted. One that runs out of steps may have up to 50 meV left. The size correction (after Kumagai and Oba) uses a static permittivity of 9.9 to 10.0 by axis.", "At a charge of −1 or above, the vacancy's holes can bond the anions around it in many ways. So further starting structures brought those anions together, or moved one towards the empty site. The most promising new structures, if any, were also relaxed in r²SCAN, and count where it finds them clearly lower. A still lower one isn't ruled out.", "The remaining notes are on the crystal's structure and ground state.", "The gap in r²SCAN is typically 20 to 30% too narrow, by our tests."], "caution": "Some of these results are doubtful; see the notes after them.", "structure": {"cell": {"a": 4.471, "c": 8.479}, "sites": [["Zn", "2a", 0, 0, 0], ["Zn", "2c", 0, 0.5, 0.25], ["Ga", "2b", 0, 0, 0.5], ["P", "2d", 0, 0.5, 0.75], ["N", "8g", 0.2047, 0.7216, 0.6363]], "relaxed_in": "r²SCAN", "starting_structure": "a calculated one from the Alexandria database"}, "values": {"host_band_gap_eV": 3.88, "stable_charges": null, "transition_levels": [{"charges": "+3/+1", "above_valence_band_eV": null, "below_conduction_band_eV": null}, {"charges": "+1/0", "above_valence_band_eV": null, "below_conduction_band_eV": null}, {"charges": "0/-1", "above_valence_band_eV": 1.5, "below_conduction_band_eV": 2.38}, {"charges": "-1/-2", "above_valence_band_eV": null, "below_conduction_band_eV": null}, {"charges": "-2/-3", "above_valence_band_eV": 2.25, "below_conduction_band_eV": 1.63, "kind": "hole localised at the defect"}], "formation_energy_with_fermi_level_at_valence_band_top_eV": {"+3": 4.82, "+2": 5.81, "+1": null, "0": 6.66, "-1": 8.16, "-2": 10.03, "-3": 12.28}, "formation_energy_with_fermi_level_in_mid_gap_eV": 6.15, "growth_for_these_energies": {"chemical_potentials_from_elements_at_0_K_eV": {"Ga": -0.39}, "in_equilibrium_with": ["elemental Zn", "solid GaN from the Materials Project", "solid Zn₃P₂ from the Materials Project"]}, "unpaired_electrons": {"+3": 0, "+1": 0, "0": 3, "-1": 2, "-2": 1, "-3": 0}, "capture_of_a_carrier": {"charge_before": -2, "captures": "electron", "zero_phonon_line_eV": 1.64, "relaxation_energy_eV": 0.68, "mean_phonon_energy_meV": 84, "huang_rhys_factor": 8.1, "classical_barrier_to_nonradiative_capture_eV": 0.34, "emission_peak_if_radiative_eV": 0.96, "emission_width_at_300_K_eV": 0.58}}, "ground_state": {"method": "r²SCAN", "program": "our DFT code", "energy_above_hull_meV_per_atom": 12, "magnetic_order": "none"}, "notes_on_the_results": {"notes": ["Aligned by the mean electrostatic potential, HSE06's valence-band top lies 0.68 eV below r²SCAN's, and its conduction-band bottom 0.31 eV above r²SCAN's, whose gap is 2.89 eV with the supercell's settings. Unless it is said below, a deep level stays put while those edges move, so its depth changes by that edge's shift.", "The level (−1/−2) isn't settled, since if the localised hole comes out too deep, it comes out too near the valence band. The crossing (−1/−3) doesn't depend on that, and lies 2.06 eV above the valence-band top. At the level (−2/−3) the hole is localised on a single N (one with 1 P and 2 Zn neighbours). Its energy is taken from the orbital that it empties, in the distorted cell with that orbital filled, since r²SCAN would spread it out, and moves with the valence-band top from r²SCAN to HSE06.", "At a charge of −3, its 4 nearest N (at first 1.93 Å away) move about 0.1 Å outwards. At a charge of −1, with two unpaired electrons and 67% of the atoms' spin on four N, its 4 nearest N (at first 1.93 Å away) move about 0.15 Å outwards. At a charge of 0, with three unpaired electrons and 69% of the atoms' spin on four N, its 4 nearest N (at first 1.93 Å away) move about 0.15 Å outwards. At a charge of +3, one N atom nearby moves 2.1 Å, into the empty site, and then has 3 N at 1.50 to 1.60 Å. At a charge of −2 the defect has the localised hole. 61% of its orbital is on one N, with 10% on another N nearby. The first N's bond to P, of 1.57 Å, lengthens by 0.07 Å, and its 2 bonds to Zn, of 1.93 Å, lengthen by 0.04 Å.", "By these energies the crystal can't form from N₂ at 1000 K and 1 bar (−1.03 eV for N), so the growth that needs the least of that gas is taken, whether or not it is the best.", "At a charge of −2 the defect can capture an electron from the conduction-band bottom, which frees 1.64 eV. The atoms then move, by 1.4 amu^½ Å in mass-weighted distance, and give 0.68 eV to phonons, so the emission peaks at 0.96 eV. Of that relaxation, 0.21 eV is the correction for the cell's size, mostly for the ions' polarisation beyond it. The motion and its forces are only those within the cell. By the forces that set off that motion, the phonons' mean energy is 84 meV, and so the Huang–Rhys factor is 8.1. That makes the band 0.56 eV wide at half its height in the cold, and 0.58 eV at 300 K. The two states' parabolas cross 0.34 eV up, which is the classical barrier to capture without light. Any error in HSE06's gap passes into these energies. Stiff modes rule the phonons' mean energy, so the Huang–Rhys factor is a lower bound. In our tests in GaN, this method's emission peaks were 0.15 to 0.9 eV too low.", "The closed shell at a charge of +1 came out unstable beside a stable open one, from whose structure it wasn't started. So a lower form or spin of it may have been missed, and its energy and levels aren't settled. With the Fermi level at the conduction-band bottom, Zn on Ga's site and a distant vacancy of Zn together cost 2.2 eV less, so there this vacancy may turn into such a pair.", "These numbers aren't settled, and are only for information. The charges that came out stable are +3, 0, −1, −2 and −3. With the Fermi level at the valence-band top, the formation energy came out at 6.91 eV at a charge of +1. Counted from the valence-band top, the runs put the level (+3/0) at 0.61 eV and the level (−1/−2) at 1.87 eV.", "The size correction reaches 2.4 eV, so the energy at a charge of −3 is less sure. The charge −2 is stable by only 0.19 eV, which is within this method's error, so it may not be stable at all. Its structure at a charge of +1 isn't described here, and may differ by bonds that are broken or made. Each charge's spin was chosen at a k-point that splits degenerate levels, and in PBEsol unless another came close there, so a higher one may be the true one. At a charge of +3 it has in effect become N on Ga's site beside a vacancy of N. No barrier to that change was calculated, so a plain vacancy may persist, with other levels. Only the nearest neighbours are listed, so longer bonds may be left out. HSE06 often makes so wide a gap too narrow, by a few tenths of an eV or, in the widest, by over 2 eV, so levels may lie further from one edge or both than is given, and one just inside the true gap may be missed. The edges' error also passes into the formation energies of charged states, and of those with a shallow or localised carrier.", "The remaining notes are on the crystal's structure and ground state.", "The crystal lies 12 meV per atom above another structure of this formula, one from our own calculations in space group Pc."]}, "run_times": {"this_property": ["Our DFT code, r²SCAN single point (8 atoms, 5×5×5 k-mesh): 6 s on 4 vCPUs (AMD EPYC).", "Our DFT code, HSE06 single point with band energies (8 atoms, 5×5×5 k-mesh, bands at 3 k-points): 32 s on 16 vCPUs (AMD EPYC).", "Our DFT code, r²SCAN single point with band energies (8 atoms, 245 k-points, bands at 4 k-points): 9 s on 4 vCPUs (AMD EPYC).", "Our DFT code, r²SCAN DFPT Γ-point phonons, permittivity and Born charges with their ground state (8 atoms, 5×5×5 k-mesh, further k-points of its own for the field's response): 9 s on 16 vCPUs (AMD EPYC).", "pydefect, finite-size charge corrections, 50 runs: 2 to 4 s each on 4 vCPUs (AMD EPYC), summing to 2.1 min.", "Its runs, timed or not, include those on the perfect crystal, and any on an element, but not those behind its hull of competing phases."]}}